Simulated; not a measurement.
{"formula": "La3Cu4Zn2", "space_group": "C2/m", "property": "Bader charges", "method": {"name": "r²SCAN, with Bader's analysis of the density", "program": "our DFT code", "known_error": "In our tests on over 100 crystals, our DFT code's and VASP's mean charges of an element differed by 0.01 e in the median, and by about 0.3 e at most, in perchlorates, where our DFT code's match a calculation with all the electrons."}, "notes": ["A Bader charge is not an oxidation state: in a salt it's usually smaller, and in an alloy it also counts how the atoms share the space.", "Our own script averages the atoms' charges, and gives any maximum of the density on a bond between two like atoms of a non-metal or metalloid to those atoms.", "Electrons between the atoms, as in an electride, count as an atom's unless the density has a maximum there."], "values": {"mean_charges_e": {"La": 1.39, "Cu": -0.77, "Zn": -0.56}, "mean_basin_volumes_Å3": {"La": 23.2, "Cu": 20.4, "Zn": 20.5}}, "structure": {"cell": {"a": 10.938, "b": 4.356, "c": 8.507, "beta": 108.61}, "sites": [["La", "2a", 0, 0, 0], ["La", "4i", 0.3393, 0, 0.327], ["Cu", "4i", 0.0623, 0, 0.3964], ["Cu", "4i", 0.2779, 0, 0.9446], ["Zn", "4i", 0.3804, 0, 0.7147]], "relaxed_in": "r²SCAN", "starting_structure": "a calculated one from the Alexandria database"}, "ground_state": {"method": "r²SCAN", "program": "our DFT code", "energy_above_hull_meV_per_atom": 16, "magnetic_order": "none"}, "run_times": {"this_property": ["Our DFT code, r²SCAN single point with Bader charges (9 atoms, 480 k-points): 23 s on 16 vCPUs (AMD EPYC)."]}}